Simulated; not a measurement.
{"material": "amorphous SiO₂/largely crystalline HfO₂ with an oxide layer of 75% Tb and 25% Ti", "family": "dipole layers between amorphous silica and largely crystalline hafnia", "design": {"dopant": "Ti", "codopant": "Tb", "share": 75}, "added_cations_1e14_per_cm2": {"Tb": 5.44, "Ti": 1.81}, "method": "Learned potentials made this structure. NEP89 quenched the two films, and PET-MAD relaxed them, and then, with every mass set to 25 u, melted the middle of the stack at 5000 K, held it at 3200 K for 4.5 ps, cooled it to 1400 K in 9 ps and then to 100 K, and relaxed it. r²SCAN in our DFT code at 500 eV (PAW, Γ point, dipole correction) then relaxed it for up to 12 steps, towards 0.12 eV/Å. Atoms tagged 0 stayed where the potentials put them, and those tagged 2 moved as one body. The undoped stacks' and crystalline oxides' values were calculated beforehand in our DFT code, with the same PAW files. A threshold shift is the vacuum step of a blank, which is the same stack with a layer of HfO₂, less this stack's. The learned potential is poor for open 4f shells, so it melted Y in place of Tb, and only the DFT relaxation tells the two apart. There Tb is trivalent, with its 4f electrons held in the core, so their levels are left out of the gap.", "check_against_measurements": "This method missed its check: for six elements, differences between mean shifts were 0.32 V off, where 0.25 was allowed and predicting no change gives 0.44. That supports a large change's direction, and not its size. The other quantities are unchecked. No measured shift was compared for Tb. Measured with Ti alone, in other stacks: about +0.25 V for 1 nm of its oxide (Maeng et al., Applied Physics Letters 96, 082905, 2010).", "limits": "There is no silicon channel, gate metal or fixed charge, and the layer was put at the interface by hand. The potentials have no explicit long-range electrostatics. PET-MAD's energies favour large dipoles more than r²SCAN's do, so it probably exaggerates differences between layers. The slab's free faces can set its gap. The melt's height is fixed by an assumed volume for each oxide, which the added thickness mostly repeats.", "note": "This is one small glass. Its step scatters from glass to glass by 0.6 to 1.2 V, depending on the layer, so only the mean of many is a prediction. A state's shares are as our DFT code divides it among the atoms, and another division would give other shares.", "caution": "Some of these results are doubtful; see the notes after them.", "zero_of_the_shifts": "The blank only adds HfO₂ to HfO₂, which should shift nothing, yet its vacuum step lies 0.26 ± 0.05 V from that of the stack with no layer, for an unknown cause. So the zero of these shifts is unsure by about that much, and those from the blank were mostly more negative than the measured ones. This layer's mean shift is negative from the blank and positive from the stack with no layer, so the calculation doesn't show which way it moves a threshold.", "threshold_shift_of_all_cells_V": {"mean": -0.257, "standard_error": 0.068, "cells": 128, "mean_from_the_stack_with_no_layer": 0.008}, "r2SCAN": {"vacuum_step_hafnia_less_silica_eV": -0.741, "slab_gap_eV": 3.516, "highest_filled_state_shares": {"O": 0.94, "Si": 0.0, "Hf": 0.03, "Tb": 0.03, "Ti": 0.0}, "lowest_empty_state_shares": {"O": 0.2, "Si": 0.0, "Hf": 0.02, "Tb": 0.02, "Ti": 0.76}, "threshold_shift_V": -0.033, "largest_force_left_eV_per_angstrom": 0.114, "dopants": {"Tb": {"effective_coordination_number": 5.29, "oxygen_bond_angstrom": 2.286, "share_of_its_oxygens_on_Si": 0.24, "share_of_its_oxygens_on_Hf": 0.67}, "Ti": {"effective_coordination_number": 4.58, "oxygen_bond_angstrom": 1.879, "share_of_its_oxygens_on_Si": 0.25, "share_of_its_oxygens_on_Hf": 0.38}}, "Si_O_Si_bridges": 45, "oxygens_on_one_Si": 6, "O_O_bonds": 0}, "structure_from_the_learned_potentials": {"cell_angstrom": [10.5, 10.5, 29.0], "elements": "O O O O O O Si O O O O Si O Si O O O O O O Si Si O O O Si O O Si Si O O Si O O O Si Si O O O Si O Si O Si O O O O O Si Si Si O O Si Si O Si O Si O Si O O O Si O O O Si O O O Hf O O O Hf Hf Hf O O O Hf Hf O O O O O O O O O O O Hf O O Hf O Hf O Hf O O Hf Hf O O Hf O O Hf Hf Hf O O O O O Hf Hf Hf O O O O O O Hf O O O Hf Hf O O Hf Hf O O O O O O O O O O Tb O Tb O O Tb Tb Ti Tb Ti O O Tb", "tags": "100011010110110101000100011010111101001101001011100110001101101100100010121122221211212212122221111112212112212121122112222121111212211211122212111111111111111111111", "positions_angstrom": [[0.915, 5.164, 12.887], [0.661, 9.747, 8.238], [6.392, 0.08, 5.974], [7.056, 6.276, 7.863], [6.62, 0.739, 12.818], [6.491, 4.442, 9.684], [3.548, 4.322, 8.485], [1.665, 7.694, 12.744], [1.014, 5.761, 5.616], [1.514, 9.547, 10.862], [5.98, 9.045, 13.911], [2.032, 4.522, 5.914], [4.809, 7.109, 12.742], [7.01, 9.384, 9.99], [0.21, 8.219, 6.12], [9.042, 2.342, 9.579], [8.786, 9.761, 6.963], [2.892, 5.483, 9.458], [6.623, 9.384, 8.388], [3.448, 2.837, 9.133], [7.683, 5.137, 8.794], [5.149, 8.698, 12.513], [4.848, 4.446, 7.516], [6.923, 8.059, 6.038], [3.56, 4.6, 5.263], [1.153, 5.581, 9.178], [5.544, 4.606, 12.237], [0.083, 6.417, 8.027], [1.498, 10.433, 9.501], [8.781, 2.547, 7.988], [8.269, 8.388, 10.283], [0.869, 2.76, 14.319], [2.103, 9.252, 12.367], [1.625, 10.18, 13.577], [0.452, 0.403, 5.86], [10.488, 2.938, 11.803], [10.4, 6.648, 6.417], [6.131, 1.59, 6.541], [0.572, 4.087, 9.52], [9.627, 6.982, 12.202], [1.228, 3.154, 5.466], [0.137, 3.734, 13.215], [7.602, 1.926, 7.1], [0.953, 1.858, 6.426], [0.904, 6.525, 10.476], [5.069, 4.354, 5.909], [8.658, 5.809, 9.922], [5.86, 8.962, 11.061], [7.589, 2.922, 11.661], [2.431, 1.623, 7.036], [10.278, 2.245, 7.481], [0.022, 2.712, 10.207], [6.827, 1.466, 11.428], [3.51, 1.493, 8.228], [5.62, 2.829, 5.589], [5.017, 1.381, 7.694], [8.467, 6.965, 11.045], [6.242, 3.69, 11.101], [8.871, 6.285, 5.93], [6.022, 6.033, 12.874], [0.929, 1.404, 9.892], [7.275, 6.494, 6.272], [7.158, 6.59, 11.875], [0.71, 6.562, 12.068], [2.263, 4.556, 7.526], [8.531, 4.134, 7.856], [7.4, 0.421, 10.334], [10.399, 9.663, 6.793], [6.222, 5.468, 5.517], [3.064, 0.186, 9.037], [3.718, 9.412, 12.377], [7.186, 9.444, 6.853], [7.438, 1.704, 15.238], [3.93, 10.189, 23.725], [1.952, 9.329, 17.825], [9.179, 7.88, 19.612], [9.166, 2.542, 21.724], [7.426, 7.749, 23.68], [7.432, 10.192, 23.728], [5.677, 3.79, 23.308], [5.631, 2.793, 19.579], [7.428, 1.132, 22.203], [8.947, 9.943, 14.149], [7.434, 1.326, 20.059], [3.927, 2.496, 23.675], [0.43, 0.146, 18.394], [3.932, 6.376, 22.202], [9.179, 0.012, 21.914], [10.383, 4.709, 16.49], [3.926, 4.94, 23.733], [0.38, 9.171, 19.856], [2.172, 2.536, 21.722], [0.432, 4.936, 23.737], [9.174, 7.79, 21.722], [5.681, 0.013, 21.91], [2.292, 4.17, 18.033], [9.218, 6.284, 18.343], [2.0, 6.755, 18.042], [2.303, 2.742, 19.544], [3.768, 9.246, 16.08], [3.842, 6.373, 16.267], [5.681, 9.041, 23.3], [5.675, 2.54, 21.72], [3.848, 5.498, 18.269], [7.427, 4.941, 23.737], [9.079, 2.654, 19.684], [7.463, 9.149, 19.701], [0.422, 2.494, 23.678], [9.176, 3.791, 23.312], [5.6, 8.154, 19.635], [5.68, 5.26, 21.918], [3.988, 1.457, 19.939], [7.429, 6.38, 22.208], [3.826, 6.681, 20.023], [5.673, 9.474, 17.948], [2.183, 9.038, 23.3], [0.433, 6.374, 22.205], [7.429, 0.02, 18.216], [0.252, 3.801, 19.531], [2.188, 7.785, 21.716], [7.421, 2.498, 23.68], [3.936, 7.747, 23.673], [9.18, 5.264, 21.925], [2.116, 8.09, 19.631], [3.929, 1.127, 22.2], [0.521, 5.308, 18.261], [0.473, 6.632, 20.103], [7.37, 6.656, 20.047], [0.405, 1.355, 20.066], [0.437, 7.744, 23.672], [0.197, 0.296, 16.176], [2.18, 5.258, 21.915], [9.18, 9.043, 23.305], [5.972, 1.561, 17.938], [7.511, 6.934, 16.609], [0.43, 10.185, 23.731], [7.26, 5.554, 18.108], [3.852, 10.494, 17.686], [3.976, 3.973, 19.85], [2.177, 0.01, 21.911], [0.428, 1.126, 22.205], [2.178, 3.79, 23.308], [9.296, 9.337, 17.916], [5.682, 7.789, 21.716], [6.558, 5.988, 14.382], [5.465, 2.251, 10.881], [7.53, 9.757, 16.188], [3.824, 9.222, 19.572], [5.453, 4.222, 17.851], [5.562, 6.785, 18.174], [7.772, 4.191, 16.54], [10.31, 7.805, 15.624], [9.367, 2.773, 15.853], [7.518, 3.891, 19.457], [8.803, 5.912, 15.235], [9.245, 4.086, 13.97], [2.111, 1.349, 18.037], [2.185, 7.784, 16.061], [5.807, 2.823, 16.153], [9.464, 9.382, 15.874], [2.022, 1.088, 15.08], [7.287, 0.028, 14.383], [9.153, 1.532, 17.976], [3.991, 1.462, 16.087], [5.631, 7.732, 15.909]]}, "structure_after_r2SCAN": {"cell_angstrom": [10.5, 10.5, 29.0], "elements": "O O O O O O Si O O O O Si O Si O O O O O O Si Si O O O Si O O Si Si O O Si O O O Si Si O O O Si O Si O Si O O O O O Si Si Si O O Si Si O Si O Si O Si O O O Si O O O Si O O O Hf O O O Hf Hf Hf O O O Hf Hf O O O O O O O O O O O Hf O O Hf O Hf O Hf O O Hf Hf O O Hf O O Hf Hf Hf O O O O O Hf Hf Hf O O O O O O Hf O O O Hf Hf O O Hf Hf O O O O O O O O O O Tb O Tb O O Tb Tb Ti Tb Ti O O Tb", "tags": "100011010110110101000100011010111101001101001011100110001101101100100010121122221211212212122221111112212112212121122112222121111212211211122212111111111111111111111", "positions_angstrom": [[0.812, 5.142, 12.833], [0.661, 9.747, 8.238], [6.392, 0.08, 5.974], [7.056, 6.276, 7.863], [5.872, 0.681, 12.611], [6.48, 4.39, 9.584], [3.548, 4.322, 8.485], [1.496, 7.688, 12.771], [1.014, 5.761, 5.616], [1.351, 9.525, 10.802], [5.763, 8.862, 13.617], [2.032, 4.522, 5.914], [4.534, 6.995, 12.36], [6.918, 9.298, 9.982], [0.21, 8.219, 6.12], [9.005, 2.308, 9.571], [8.786, 9.761, 6.963], [2.87, 5.478, 9.46], [6.623, 9.384, 8.388], [3.448, 2.837, 9.133], [7.683, 5.137, 8.794], [4.904, 8.59, 12.255], [4.848, 4.446, 7.516], [6.923, 8.059, 6.038], [3.56, 4.6, 5.263], [1.138, 5.58, 9.18], [5.233, 4.488, 11.89], [0.083, 6.417, 8.027], [1.486, 10.443, 9.478], [8.781, 2.547, 7.988], [8.1, 8.254, 10.356], [0.53, 2.83, 14.261], [1.905, 9.244, 12.309], [1.375, 10.13, 13.511], [0.452, 0.403, 5.86], [10.436, 2.903, 11.728], [10.4, 6.648, 6.417], [6.131, 1.59, 6.541], [0.536, 4.089, 9.48], [9.504, 6.922, 12.233], [1.228, 3.154, 5.466], [-0.076, 3.773, 13.086], [7.602, 1.926, 7.1], [0.953, 1.858, 6.426], [0.846, 6.521, 10.475], [5.069, 4.354, 5.909], [8.594, 5.743, 9.994], [5.616, 8.848, 10.818], [7.323, 2.768, 11.683], [2.431, 1.623, 7.036], [10.278, 2.245, 7.481], [0.002, 2.701, 10.147], [6.548, 1.34, 11.34], [3.51, 1.493, 8.228], [5.62, 2.829, 5.589], [5.017, 1.381, 7.694], [8.304, 6.856, 11.131], [6.106, 3.558, 10.906], [8.871, 6.285, 5.93], [5.642, 5.855, 12.682], [0.945, 1.426, 9.832], [7.275, 6.494, 6.272], [7.054, 6.414, 12.043], [0.592, 6.54, 12.051], [2.263, 4.556, 7.526], [8.531, 4.134, 7.856], [7.377, 0.27, 10.466], [10.399, 9.663, 6.793], [6.222, 5.468, 5.517], [3.064, 0.186, 9.037], [3.506, 9.368, 12.242], [7.186, 9.444, 6.853], [7.058, 1.809, 14.806], [3.436, 10.241, 23.265], [1.502, 9.466, 17.452], [8.7, 7.967, 19.176], [8.672, 2.594, 21.263], [6.932, 7.801, 23.219], [6.938, 10.243, 23.268], [5.183, 3.842, 22.847], [5.181, 2.904, 19.094], [6.934, 1.183, 21.742], [8.471, 10.02, 13.766], [6.961, 1.41, 19.637], [3.433, 2.548, 23.214], [-0.071, 0.211, 17.989], [3.438, 6.428, 21.741], [8.685, 0.064, 21.454], [9.943, 4.879, 16.029], [3.432, 4.991, 23.273], [-0.107, 9.24, 19.448], [1.678, 2.588, 21.262], [-0.062, 4.988, 23.277], [8.68, 7.842, 21.262], [5.187, 0.065, 21.45], [1.812, 4.281, 17.575], [8.739, 6.368, 17.933], [1.51, 6.881, 17.565], [1.8, 2.835, 19.038], [3.352, 9.351, 15.75], [3.335, 6.449, 15.835], [5.187, 9.093, 22.84], [5.181, 2.591, 21.259], [3.363, 5.6, 17.798], [6.933, 4.992, 23.277], [8.598, 2.77, 19.25], [7.007, 9.23, 19.316], [-0.072, 2.546, 23.218], [8.682, 3.842, 22.852], [5.152, 8.244, 19.214], [5.186, 5.312, 21.457], [3.51, 1.489, 19.293], [6.935, 6.431, 21.747], [3.324, 6.726, 19.563], [5.208, 9.658, 17.636], [1.689, 9.09, 22.84], [-0.061, 6.425, 21.745], [6.976, 0.152, 17.852], [-0.232, 3.88, 19.029], [1.694, 7.837, 21.255], [6.927, 2.549, 23.22], [3.442, 7.798, 23.213], [8.686, 5.316, 21.465], [1.631, 8.154, 19.189], [3.435, 1.179, 21.74], [0.056, 5.434, 17.799], [0.01, 6.696, 19.65], [6.865, 6.734, 19.594], [-0.059, 1.441, 19.624], [-0.057, 7.796, 23.212], [-0.323, 0.336, 15.801], [1.686, 5.31, 21.455], [8.686, 9.094, 22.845], [5.72, 1.782, 17.472], [7.08, 7.025, 16.169], [-0.064, 10.237, 23.27], [6.797, 5.657, 17.677], [3.391, 10.59, 17.423], [3.481, 4.013, 19.385], [1.683, 0.062, 21.451], [-0.066, 1.178, 21.744], [1.684, 3.841, 22.847], [8.811, 9.398, 17.519], [5.188, 7.84, 21.255], [5.882, 5.636, 14.241], [5.395, 2.142, 10.483], [7.045, 9.856, 15.842], [3.347, 9.27, 19.208], [5.001, 4.359, 17.42], [5.084, 6.91, 17.723], [7.402, 4.258, 16.209], [9.844, 7.878, 15.229], [8.958, 2.807, 15.517], [7.037, 3.997, 19.06], [8.397, 5.976, 14.806], [8.94, 4.132, 13.598], [1.525, 1.494, 17.478], [1.726, 7.932, 15.559], [5.42, 3.027, 15.659], [8.991, 9.431, 15.497], [1.678, 1.164, 14.988], [6.834, 0.083, 14.108], [8.689, 1.603, 17.583], [3.659, 1.582, 15.848], [5.132, 7.769, 15.554]]}, "notes_on_the_results": {"known_limit": "Where our DFT code holds a lanthanide's 4f shell in the core, it uses pslibrary's PAW files with an added f projector. That projector was set by agreement with VASP, so a repeat in VASP isn't wholly independent. "}, "run_times": ["melt and quench of 2 cells with the learned potential PET-MAD, 64 runs (165 atoms): 2,053 to 5,616 s each on 4 vCPUs (AMD EPYC, Intel Xeon).", "r²SCAN relaxation in our DFT code, 128 runs (165 atoms): 130 to 933 s each on 16 vCPUs (AMD EPYC, Intel Xeon).", "HSE06 single point in our DFT code, 4 runs (165 atoms): 661 to 766 s each on 16 vCPUs (AMD EPYC)."]}